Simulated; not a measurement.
{"formula": "CoIr", "space_group": "C2/m", "property": "Bader charges", "method": {"name": "r²SCAN, with Bader's analysis of the density", "program": "our DFT code", "known_error": "In our tests on over 100 crystals, our DFT code's and VASP's mean charges of an element differed by 0.01 e in the median, and by about 0.3 e at most, in perchlorates, where our DFT code's match a calculation with all the electrons."}, "notes": ["A Bader charge is not an oxidation state: in a salt it's usually smaller, and in an alloy it also counts how the atoms share the space.", "Our own script averages the atoms' charges, and gives any maximum of the density on a bond between two like atoms of a non-metal or metalloid to those atoms.", "Electrons between the atoms, as in an electride, count as an atom's unless the density has a maximum there.", "The values leave out spin–orbit coupling.", "The remaining notes are on the crystal's structure and ground state.", "r²SCAN puts the magnetic metals Cr, Fe and Co too low in energy beside many of their compounds, so one that has been made can seem unstable, most of all where that element is among its competing phases.", "r²SCAN can give a metal moments that are too large, or that the real one lacks, and can choose the wrong order."], "values": {"mean_charges_e": {"Co": 0.43, "Ir": -0.43}, "mean_basin_volumes_Å3": {"Co": 9.9, "Ir": 15.7}}, "structure": {"cell": {"a": 9.545, "b": 2.675, "c": 4.535, "beta": 117.83}, "sites": [["Co", "4i", 0.1287, 0, 0.2965], ["Ir", "4i", 0.3765, 0, 0.2068]], "relaxed_in": "r²SCAN", "starting_structure": "a calculated one from the Alexandria database"}, "ground_state": {"method": "r²SCAN", "program": "our DFT code", "energy_above_hull_meV_per_atom": 11, "magnetic_order": "ferromagnetic"}, "run_times": {"this_property": ["Our DFT code, r²SCAN single point with Bader charges (4 atoms, 5,120 k-points, spin-polarised): 75 s on 16 vCPUs (AMD EPYC)."]}}